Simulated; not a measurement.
{"film": "amorphous GeSe", "guest": "Al", "charge": "+1", "method": "Plane-wave PAW DFT in our DFT code, at Γ, in fixed periodic cells with one added atom of the guest. Many starts were proposed by a learned potential, and r²SCAN found every structure here, with a cutoff of 330 eV, coarse grids and a held total spin. Energies are single points at those structures, with a free spin and the program's search for lower electronic states, in r²SCAN, r²SCAN+rVV10 and PBEsol at 570 eV, and in HSE06 and DD-PBE0 at 510 eV. (The cutoffs are smooth, and the program's warnings quote their upper ends, 10% higher.) Another method may prefer another site, spin or path than r²SCAN's. DD-PBE0 is PBE0 with 1/ε∞ of exact exchange, here 0.11. A full shell with a wide gap was tested for a magnetic state only in r²SCAN. There is no spin–orbit coupling, and no thermal or zero-point term. A cell's highest filled and lowest empty Kohn–Sham levels are given where they lie at the guest, shifted for its images, which can put them outside the gap.", "cells": "The film is modelled by 6 periodic cells, with no surface, which were chosen from 10 for a low energy and a wide gap. First a learned NEP potential quenched them from the melt at a median rate of about 0.5 K/ps under 0.3 GPa, and the learned PET-MAD-S 1.6 annealed those. r²SCAN, in an earlier build of our DFT code, then aged each by keeping whichever of over 100 local disturbances lowered it, and r²SCAN+rVV10 relaxed it to zero stress. This record uses 2 of them.", "check_against_measurements": "This film and charge haven't been checked. In the method's main check, which it missed, singly charged ions' barriers in SiO₂ and As₂Se₃ were about a quarter too low. Six looser comparisons were from 56% too low to 31% too high, and four disputed or doubtful measurements were missed by factors of 2 to 9.", "known_errors": "Cells' barriers scatter by a median 21% of their mean. A missed chain leaves a barrier too high, and a missed site too low. Searched twice as hard from another seed, 11 barriers under 2.8 eV moved by a mean of 7% (37% at worst). Higher ones are usually too high: 11 moved by a mean of 12% (39% at worst), mostly downwards. The RPA, at r²SCAN's structures, differed from 113 full shells' barriers by a mean of 4%, and VASP's r²SCAN from 14 barriers by 1%. In cells four times as large, 9 barriers at charge +1 moved by a mean of 1.4%, and 3 other saddles weren't found again. Real films have rarer and deeper traps, and other defects, than a few small cells do.", "film_alone": {"atoms_in_a_cell": {"Ge": 52, "Se": 52}, "density_g_per_cm3": 4.72, "r²SCAN_permittivity_at_Γ_as_a_median_of_three_cells": {"static": 15.19, "optical": 8.98}, "gap_at_Γ_eV": {"r²SCAN": 0.98, "r²SCAN+rVV10": 0.97, "PBEsol": 0.78, "HSE06": 1.33, "DD-PBE0": 1.3}}, "definitions": "A cell's barrier is the highest top on the lowest chain of hops found that takes the guest from its lowest site to a site at least 10 Å away, and counts from the lowest site. The search, in r²SCAN, pulled the guest from the low sites in many directions, ran elastic bands between some of them, converged the saddles that mattered, and relaxed to both sides of each. The other methods were run only at the first site and r²SCAN's one or two highest tops, so they can miss their own highest. It's that atom's own barrier, with no field and no other defect. The charge is the whole cell's, and the barrier has no correction for its images. The film's strain energy is that of its atoms as they stand, with the guest taken away, over the untouched film. Its lasting change compares the last site with the first, each emptied and relaxed. Two of the film's atoms count as bonded up to 0.33 Å over their covalent radii's sum, unless both are Si, Ge, B or P and they share two or more N, O or C neighbours. A bond is listed as broken or made only if their distance also changes by over 0.5 Å, and a metal's contacts with metals, Si or Ge aren't listed.", "this_charge's_mean_energy_over_the_stablest_at_mid-gap_eV": {"r²SCAN": 0.0, "HSE06": 0.0}, "mean_barrier_eV": {"r²SCAN": 1.88, "r²SCAN+rVV10": 1.85, "PBEsol": 1.53, "HSE06": 1.86, "DD-PBE0": 1.71}, "methods_spread_percent_of_r²SCAN's": 19, "methods_agree_on_the_cells'_order": false, "rates": {"about": "log₁₀ of the rate a second of such a move, from each method's mean barrier, with an assumed prefactor of 10¹³ a second, no field, and the film and the charge unchanged. An error of 0.2 eV is 1.5 powers of ten at 400 °C.", "100 °C": {"r²SCAN": -12.4, "r²SCAN+rVV10": -12.0, "PBEsol": -7.7, "HSE06": -12.1, "DD-PBE0": -10.1, "r²SCAN's_slowest_and_fastest_cells": [-16.5, -8.2]}, "400 °C": {"r²SCAN": -1.1, "r²SCAN+rVV10": -0.9, "PBEsol": 1.5, "HSE06": -0.9, "DD-PBE0": 0.2, "r²SCAN's_slowest_and_fastest_cells": [-3.4, 1.3]}}, "by_cell": {"cell 1": {"search": "5 paths that a learned potential proposed, 134 pulls (41 of them drawing together atoms of the film that had lost a bond) and 11 bands met 169 sites and 26 converged saddles, in 9,855 force calls, of which the last 3,919 gained little or nothing.", "barrier_eV": {"r²SCAN": 2.19, "r²SCAN+rVV10": 2.14, "PBEsol": 1.5, "HSE06": 2.12, "DD-PBE0": 1.77}, "r²SCAN": {"lowest_site": {"film's_bonds_changed": {"broken": {"Ge–Se": 4}, "made": {"Ge–Ge": 2, "Ge–Se": 1}}, "neighbours_Å": "Se 2.36, Se 2.42, Se 2.45, Ge 2.46", "guest's_Bader_charge_e": 2.14, "cell's_moment_μB": 0, "film's_strain_energy_eV": 1.81, "atoms_within_3.6_Å_of_the_guest_xyz": "Se -0.16 0.42 -2.32; Se 0.41 1.91 1.43; Se 1.83 -1.55 0.51; Ge -1.28 -1.50 1.48"}, "highest_top": {"distance_from_the_lowest_site_Å": 4.1, "film's_bonds_changed_since_then": {"broken": {"Ge–Ge": 3, "Ge–Se": 2}, "made": {"Ge–Se": 5}}, "neighbours_Å": "Se 2.29, Se 2.35, Ge 2.47, Se 2.52", "guest's_Bader_charge_e": 2.15, "cell's_moment_μB": 0, "film's_strain_energy_eV": 2.86, "atoms_within_3.6_Å_of_the_guest_xyz": "Se -2.29 0.06 -0.03; Se 1.37 0.11 1.91; Ge 0.97 1.20 -1.93; Se -0.03 -2.35 -0.92; Ge -1.99 -1.14 -2.30; Ge 1.27 2.68 1.62; Ge 3.29 -0.62 0.49; Se 3.04 -0.22 -1.91"}, "hops": [{"top_eV": 1.78, "neighbours_at_the_top_Å": "Se 2.39, Se 2.42, Se 2.45, Se 2.46", "next_site_eV": 1.21, "neighbours_there_Å": "Se 2.37, Se 2.47, Ge 2.52, Ge 2.54, Ge 3.01", "guest_moves_Å": 3.4, "film's_largest_move_Å": 2.7, "lesser_sites_passed": 8}, {"top_eV": 2.19, "neighbours_at_the_top_Å": "Se 2.29, Se 2.35, Ge 2.47, Se 2.52", "next_site_eV": 1.12, "neighbours_there_Å": "Se 2.38, Se 2.42, Se 2.44, Se 2.48", "guest_moves_Å": 3.4, "film's_largest_move_Å": 1.2, "lesser_sites_passed": 4}, {"top_eV": 2.02, "neighbours_at_the_top_Å": "Se 2.35, Se 2.43, Se 2.44, Ge 2.60", "next_site_eV": 1.0, "neighbours_there_Å": "Se 2.34, Se 2.38, Se 2.40, Se 2.44", "guest_moves_Å": 1.9, "film's_largest_move_Å": 1.9, "lesser_sites_passed": 5}, {"top_eV": 1.8, "neighbours_at_the_top_Å": "Se 2.33, Se 2.39, Se 2.48, Ge 2.60", "next_site_eV": 0.57, "neighbours_there_Å": "Se 2.38, Ge 2.47, Se 2.48, Se 2.52, Se 2.96", "guest_moves_Å": 3.2, "film's_largest_move_Å": 2.5, "lesser_sites_passed": 3}, {"top_eV": 2.01, "neighbours_at_the_top_Å": "Se 2.37, Se 2.45, Se 2.52, Ge 2.91", "next_site_eV": 1.07, "neighbours_there_Å": "Se 2.35, Se 2.40, Se 2.44, Ge 2.48", "guest_moves_Å": 3.7, "film's_largest_move_Å": 2.1, "lesser_sites_passed": 6}, {"top_eV": 1.69, "top_is": "the highest point of a pull or a band, as no saddle converged", "neighbours_at_the_top_Å": "Se 2.30, Se 2.36, Ge 2.42, Ge 2.92", "next_site_eV": 1.59, "neighbours_there_Å": "Se 2.32, Ge 2.43, Se 2.45, Ge 2.62", "guest_moves_Å": 1.7, "film's_largest_move_Å": 0.8}], "film's_bonds_changed_at_the_end": {"broken": {"Ge–Ge": 3, "Ge–Se": 3}, "made": {"Ge–Ge": 1, "Ge–Se": 5}}, "lasting_change_in_the_film_eV": 0.42}}, "cell 2": {"search": "280 pulls and 12 bands met 186 sites and 40 converged saddles, in 13,574 force calls, of which the last 4,388 gained little or nothing.", "barrier_eV": {"r²SCAN": 1.57, "r²SCAN+rVV10": 1.56, "PBEsol": 1.56, "HSE06": 1.6, "DD-PBE0": 1.65}, "r²SCAN": {"lowest_site": {"film's_bonds_changed": {"broken": {"Ge–Se": 1}}, "neighbours_Å": "Se 2.32, Se 2.39, Se 2.40, Se 2.46", "guest's_Bader_charge_e": 2.23, "cell's_moment_μB": 0, "film's_strain_energy_eV": 2.26, "atoms_within_3.6_Å_of_the_guest_xyz": "Se -0.87 -0.26 -2.14; Se 1.10 2.12 0.05; Se 1.51 -1.65 0.88; Se -1.67 0.28 1.79; Ge -1.95 1.85 -2.15"}, "highest_top": {"distance_from_the_lowest_site_Å": 6.6, "film's_bonds_changed_since_then": {"broken": {"Ge–Se": 7}, "made": {"Ge–Se": 9}}, "neighbours_Å": "Se 2.35, Ge 2.46, Se 2.53, Ge 2.61", "guest's_Bader_charge_e": 1.93, "cell's_moment_μB": 0, "film's_strain_energy_eV": 2.25, "atoms_within_3.6_Å_of_the_guest_xyz": "Se 0.30 -2.03 1.13; Ge -0.48 2.41 0.18; Se 2.14 0.74 -1.14; Ge 0.94 -1.16 -2.14; Se -2.96 -1.11 -0.83"}, "hops": [{"top_eV": 1.36, "neighbours_at_the_top_Å": "Se 2.44, Se 2.59, Ge 2.61, Ge 2.75, Se 2.82, Se 2.93", "next_site_eV": 0.84, "neighbours_there_Å": "Se 2.44, Se 2.47, Ge 2.58, Ge 2.66, Se 2.80", "guest_moves_Å": 4.0, "film's_largest_move_Å": 0.7, "lesser_sites_passed": 4}, {"top_eV": 1.3, "neighbours_at_the_top_Å": "Se 2.46, Ge 2.57, Se 2.59, Se 2.67, Ge 2.77", "next_site_eV": 0.85, "neighbours_there_Å": "Se 2.43, Se 2.43, Ge 2.46, Se 2.50", "guest_moves_Å": 1.7, "film's_largest_move_Å": 1.2, "lesser_sites_passed": 1}, {"top_eV": 1.12, "neighbours_at_the_top_Å": "Se 2.38, Se 2.40, Ge 2.44", "next_site_eV": 0.67, "neighbours_there_Å": "Se 2.41, Se 2.44, Se 2.47, Ge 2.50", "guest_moves_Å": 1.7, "film's_largest_move_Å": 1.1, "lesser_sites_passed": 1}, {"top_eV": 1.57, "neighbours_at_the_top_Å": "Se 2.35, Ge 2.46, Se 2.53, Ge 2.61", "next_site_eV": 0.76, "neighbours_there_Å": "Se 2.38, Se 2.53, Ge 2.58, Se 2.59, Ge 2.77", "guest_moves_Å": 2.3, "film's_largest_move_Å": 1.0, "lesser_sites_passed": 5}, {"top_eV": 1.41, "neighbours_at_the_top_Å": "Se 2.35, Se 2.38, Ge 2.43", "next_site_eV": 0.57, "neighbours_there_Å": "Se 2.36, Se 2.41, Se 2.45, Se 2.46", "guest_moves_Å": 4.2, "film's_largest_move_Å": 0.9, "lesser_sites_passed": 5}, {"top_eV": 1.47, "neighbours_at_the_top_Å": "Se 2.36, Se 2.39, Se 2.40, Ge 2.83", "next_site_eV": 1.2, "neighbours_there_Å": "Se 2.39, Se 2.39, Se 2.43, Ge 2.71", "guest_moves_Å": 4.4, "film's_largest_move_Å": 1.1, "lesser_sites_passed": 2}], "film's_bonds_changed_at_the_end": {"broken": {"Ge–Se": 5}, "made": {"Ge–Se": 5}}, "lasting_change_in_the_film_eV": 0.55}}}, "doubts": ["Some of these results are doubtful; see the notes after them."], "notes_on_the_results": {"doubts": ["In cell 1 the guest leaves the film damaged, so a lower way probably exists, which may be a collective one.", "In the single step over the highest top in cell 1, one of the film's atoms moves 1.3 Å, and the guest only 0.3 Å. That may be what frees the guest, or a lower chain may avoid it.", "In cell 2 the guest leaves the film damaged, so a lower way probably exists, which may be a collective one."]}, "run_times": ["further relaxations at one charge, in r²SCAN at the searches' cutoff, in our DFT code, 2 runs (105 atoms): 141 to 152 s each on one H100.", "a stretch of the search for hops, in r²SCAN at the searches' cutoff, in our DFT code, 3 runs (105 atoms): 504 to 1,687 s each on one H100.", "searches for saddles and their ends with a learned potential, and not DFT, 2 runs (105 atoms): 247 to 689 s each on one shared H100.", "saddles from proposed paths, in r²SCAN at the searches' cutoff, in our DFT code (105 atoms): 299 s on one H100.", "bands that could complete a lower chain, in r²SCAN at the searches' cutoff, in our DFT code, 2 runs (105 atoms): 35 to 49 s each on one H100.", "single points in r²SCAN, with the search for lower states, in our DFT code, 8 runs (104 to 105 atoms): 274 to 2,282 s each on 8 vCPUs (AMD EPYC 9755).", "single points in r²SCAN, then r²SCAN+rVV10, then PBEsol, with the search for lower states, in our DFT code, 6 runs (105 atoms): 376 to 1,281 s each on 8 vCPUs (AMD EPYC 9755).", "single points in HSE06, then DD-PBE0, with the search for lower states, in our DFT code, 6 runs (105 atoms): 44 to 80 s each on one H100.", "relaxations of the film with the guest taken out, in r²SCAN at the searches' cutoff, in our DFT code, 2 runs (104 atoms): 703 to 1,025 s each on 4 vCPUs (AMD EPYC 9755)."]}